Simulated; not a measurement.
{"formula": "Li4MoO5", "space_group": "P-1", "property": "lattice thermal conductivity", "of": {"temperature_K": 600}, "method": {"name": "the phonons' Boltzmann equation with three-phonon, four-phonon and isotope scattering, and wave-like tunnelling between branches, on forces from r²SCAN", "program": "The DFT code, phono3py 4.13 and FourPhonon 1.3, with our own scripts for the force constants", "known_error": "In our tests near 300 K, some in PBEsol, crystals that were too anharmonic for this method or had imaginary modes came out at 0.3 to 4 times the measured value."}, "notes": ["Wavevectors q are in the reciprocal axes of the conventional cell.", "The remaining notes are on the crystal's structure and ground state.", "A real form can lie above another if it is made at high pressure or temperature. DFT can also misrank two forms, as r²SCAN puts rutile above anatase, and hcp Co above bcc.", "In a wide-gap oxide of Ti, V, Nb, Ta, Mo or W, the gap in r²SCAN is typically 0 to 15% below the measured edge of absorption, by our tests."], "caution": "Some of these results are doubtful; see the notes after them.", "values": {"conductivity_W_per_m_K": null}, "structure": {"cell": {"a": 5.045, "b": 5.111, "c": 7.652, "alpha": 107.93, "beta": 102.26, "gamma": 101.52}, "sites": [["Li", "1a", 0, 0, 0], ["Li", "1f", 0.5, 0, 0.5], ["Li", "2i", 0.0784, 0.1872, 0.703], ["Li", "2i", 0.1878, 0.3844, 0.3886], ["Li", "2i", 0.2809, 0.6046, 0.0986], ["Mo", "2i", 0.3979, 0.7678, 0.7824], ["O", "2i", 0.0755, 0.6069, 0.8447], ["O", "2i", 0.1696, 0.8125, 0.5753], ["O", "2i", 0.2759, 0.0129, 0.2479], ["O", "2i", 0.3688, 0.1782, 0.9595], ["O", "2i", 0.4504, 0.4259, 0.6614]], "relaxed_in": "r²SCAN", "starting_structure": "a measured one from the Crystallography Open Database"}, "ground_state": {"method": "r²SCAN", "program": "dft", "energy_above_hull_meV_per_atom": 11, "magnetic_order": "none"}, "notes_on_the_results": {"notes": ["The conductivity isn't settled, since at 600 K the calculated widths of its phonons are on average 15.2% of their frequencies, counting none as over 100%, and we trust this perturbation theory only up to 8%. Without four-phonon scattering, whose calculated rates are unsure once they are so high, the mean width would be 6.6%. The fitted force constants give no imaginary phonon.", "The solution itself came to 1.86 W/(m K), as a mean over directions. That and the figures below may be far off, and count as no values. In our tests, crystals that were too anharmonic mostly came out at 0.4 to 0.9 times their measured conductivities, but CuI at 4 times. The force constants were fitted to the forces in 142 randomly displaced supercells, with Born charges found by perturbation theory with r²SCAN.", "By direction, the solution came to 1.96 W/(m K) along a, 1.74 along b and 1.81 along c, and its principal values are 1.67, 1.87 and 2.05. The lowest lies 29° from b.", "The heat capacity is 4.33 MJ/(m³ K). In displacements as large as classical thermal motion's, the cubic forces are 25% of the harmonic ones. The strongest bonds set that figure, which says little of a loosely held atom. Over all the modes, most of which carry little heat, the phonons' widths are on average 15.2% of their frequencies, and would be 6.6% without four-phonon scattering. Four-phonon collisions make 23% of the scattering of those that carry the heat.", "Half of the heat is carried by phonons below 75 cm⁻¹, and nine tenths below 547, in a spectrum that reaches 854. Half is carried by free paths of over 4.4 nm, in modes that hold 0.39% of the heat capacity. Half is carried by phonons that are faster than 4.1 km/s, and half by those that live longer than 0.91 ps. These medians follow whichever modes still carry the heat, so more scattering can raise them.", "By frequency, in steps of 100 cm⁻¹ from zero, the shares of the heat are 64, 16, 3, 3, 3, 2, 3 and 4%, with 2% above 800. By branch, counted from the lowest at each wavevector, the first 6 carry 14, 37, 19, 8, 1 and 0%, and the other 54 together 21%.", "These are the 8 modes with the largest shares of the heat on this mesh of 405 wavevectors, each with its number of equivalent wavevectors, its frequency, speed and lifetime, and their joint share: branch 2 at q = (0, 1/9, 0), ×2, 38 cm⁻¹, 4.9 km/s, 13 ps, 6.7%; branch 2 at q = (1/9, 0, 0), ×2, 34 cm⁻¹, 4.5 km/s, 7.6 ps, 3.4%; branch 2 at q = (0, 0, 1/5), ×2, 44 cm⁻¹, 4.5 km/s, 5.6 ps, 3.0%; branch 3 at q = (1/9, 0, 0), ×2, 58 cm⁻¹, 7.1 km/s, 2.5 ps, 2.8%; branch 2 at q = (0, 1/9, −1/5), ×2, 43 cm⁻¹, 4.8 km/s, 3.8 ps, 2.2%; branch 2 at q = (1/9, −1/9, 0), ×2, 42 cm⁻¹, 4.9 km/s, 4.0 ps, 2.1%; branch 3 at q = (0, 1/9, 0), ×2, 51 cm⁻¹, 6.4 km/s, 2.1 ps, 1.9%; branch 3 at q = (1/9, −1/9, 0), ×2, 61 cm⁻¹, 6.7 km/s, 1.9 ps, 1.9%. The modes nearest Γ also stand for the longer waves that the mesh misses, so their shares, and those of the lowest frequencies, depend on the mesh. The four-phonon rates are sampled at random, so the lifetime and share of a mode that is scattered mostly that way can be far off.", "It would be 19% higher without four-phonon scattering, the same with one isotope of each element, and the same by relaxation times. Tunnelling between modes gives 53% of it, or 0.99 W/(m K), which is left out of the shares of the heat above. Our own correction for the longest sound waves, which phono3py's mesh samples poorly, gives 8% of the conductivity. In grains of 100 nm, whose walls scatter every phonon, it is 1.77 W/(m K), or 95% as much. That includes 0.99 W/(m K) of tunnelling, which was calculated again with the walls' scattering added to the modes' widths. Of the heat in those grains, tunnelling aside, half is carried below 82 cm⁻¹ and nine tenths below 597, and the lowest three branches carry 67%. With tunnelling, the conductivity within such a grain is 1.88 W/(m K) along a, 1.64 along b and 1.75 along c. Tunnelling isn't calculated again for the mean values without four-phonon scattering and with one isotope of each element, but is held at 0.99 W/(m K).", "By the fitted force constants, the lowest optical mode at Γ is 84 cm⁻¹, with 73% of its kinetic energy on Mo and 17% on O; and the lowest mode of the waves that double the cell, at q = (0, 0, 1/2), is 60 cm⁻¹, with 66% of its kinetic energy on Mo, 23% on O and 11% on Li. A mode can be low because its atoms are heavy, so these shares needn't show which atom is held most loosely.", "At 600 K its phonons are strongly damped. Heat then also shifts their frequencies, which is left out, and can change the value by a third or more.", "A separate calculation of its harmonic spectrum, by frozen waves, found no imaginary mode at its own wavevectors.", "The remaining notes are on the crystal's structure and ground state.", "The crystal lies 11 meV per atom above another structure of this formula, one from OQMD in space group C2/c."]}, "run_times": {"this_property": ["Drawing of randomly displaced supercells: 5 s on 4 vCPUs (AMD EPYC).", "r²SCAN single point, 118 runs: from 7 s (80 atoms, 2×2×2 k-mesh) to 18 s (100 atoms, 12 k-points) on 16 vCPUs, summing to 19 min.", "r²SCAN single point, 28 runs: from 11 s (60 atoms, 4 k-points) to 17 s (60 atoms, 2×2×2 k-mesh) on 4 vCPUs (AMD EPYC), summing to 7.2 min.", "r²SCAN DFPT permittivity and Born charges with their ground state (20 atoms, 60 k-points, further k-points of its own for the field's response): 14 s on 16 vCPUs (AMD EPYC).", "phono3py and FourPhonon, phonon Boltzmann transport with three-phonon scattering and randomly sampled four-phonon processes, after a fit of force constants to given forces (20 atoms, 405 three-phonon q-points): 23 min on 16 vCPUs (Intel Xeon).", "Together these used 12 vCPU-hours."]}}